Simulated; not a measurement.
{"material": "amorphous B₀.₆Al₀.₄O₁.₅ on monolayer WSe₂", "family": "amorphous insulators on monolayer channels", "design": {"channel": "WSe2", "host": "B", "guest": "Al", "share": 0.4, "nitrogen": 0}, "what": "one periodic stack of amorphous B₀.₆Al₀.₄O₁.₅ and monolayer WSe₂, with two interfaces", "formula": "Al24W12B36H8O94Se24", "method": "A stack is periodic, with one perfect trigonal prismatic sheet of 12 formula units between the two faces of a film of the insulator. The film was melted and quenched alone by the learned potential PET-MAD, with every mass set to 25 u, and four hydrogens on each face, which extra anions balance (two H₂O in an oxide). Restraints kept it within 21 Å, the anions apart, and each hydrogen on an anion near its face. That potential, with D3's dispersion, laid the sheet on the film and set the stack's height. Then r²SCAN+rVV10 relaxed its atoms for up to about eight steps at Γ, and r²SCAN at one other k-point lined up the sheet and the film's middle by the potentials at their atoms. The insulator's edges are medians over 6 cells of the glass alone, which PET-MAD quenched and r²SCAN relaxed. They are from PBE0 with 1/ε∞ of exact exchange, in one snapshot of PET-MAD's zero-point and 300 K vibrations. The sheet is cut from the 2H crystal, as r²SCAN+rVV10 relaxes that. Its edges are the free sheet's in HSE06, each moved as spin–orbit coupling moves r²SCAN's. The code is our DFT code, but for the crystal, the spin–orbit shifts and the glass's ε∞, which are VASP's.", "check_against_measurements": {"summary": "This method failed its check, against 20 barriers for holes by photoemission on MoS₂ and WS₂ of one or more layers. A change of insulator was 1.31 eV off (root mean square), where 0.5 was allowed and predicting no change gives 1.28. The values were 1.0 eV off, and the worst, one each of TiO₂ and ZnO, 2.5 eV. Three changes of channel on silica were 0.95 eV off, against 0.57. Six conduction edges by internal photoemission were from 0.4 eV too low to 1.4 eV too high. These figures are from before hydrogen was tethered to the anions in the melt. The channel's gap, which the barrier for electrons subtracts, is unchecked, as are the density, the permittivity and the bonds.", "properties": {}}, "caveats": ["The barriers rest on the dipoles of the film's faces, which the potential and the assumed amount of hydrogen set, and the standard errors leave that out. The potential feels no long-range field, and nothing keeps a film unpolarised. So a stack's barriers are for the film's middle, between faces whose own can differ by 2 eV. An insulator that is grown on a sheet may meet it quite differently, and its screening of the sheet's gap isn't included.", "A stack has a gap if r²SCAN gives it over 0.3 eV at its one k-point. The others are averaged in, and the mean is unsound if they are the majority.", "By our own rule, a cell is partly crystallised if its cations' strongest Bragg peak is over half a perfect crystal's. Glassy ones have 0.15 to 0.4 of it, and some lie between.", "The hybrid's gaps of these glasses can miss those of real films by about 2 eV either way. Silica's is 9.9 eV against a measured 8.9 (Afanas'ev and Stesmans, 2000).", "The quick quench leaves defects in some films, such as molecules of water, or silicon with under four anions."], "this_stack": {"electron_barrier_ev": 2.0, "hole_barrier_ev": 5.057, "r2scan_gap_at_one_k_point_ev": 2.307}, "mean_of_all_stacks": {"electron_barrier_ev": 2.21, "hole_barrier_ev": 4.847, "percent_with_a_gap": 100.0}, "partly_crystallised": false, "strongest_bragg_peak_of_the_cations": 0.183, "closest_pair_across_without_hydrogen": {"atoms": "Se–O", "angstrom": 3.15}, "hydrogens_on_no_anion": 0, "oxygens_with_two_or_more_hydrogens": 1, "quench_ps": 13.8, "structure_from_learned_potential": {"lattice_angstrom": [[11.424, 0.0, 0.0], [-5.712, 9.894, 0.0], [0.0, 0.0, 25.875]], "sites_fractional": [["W", 0.1479, 0.6446, 0.0537], ["Se", 0.8141, 0.313, 0.9899], ["Se", 0.8155, 0.3117, 0.1181], ["W", 0.3145, 0.9782, 0.0538], ["Se", 0.9812, 0.645, 0.9897], ["Se", 0.9818, 0.6453, 0.1182], ["W", 0.1482, 0.1446, 0.0531], ["Se", 0.8145, 0.8113, 0.9896], ["Se", 0.8152, 0.8128, 0.1185], ["W", 0.3145, 0.478, 0.0534], ["Se", 0.981, 0.1443, 0.9892], ["Se", 0.9822, 0.1461, 0.1171], ["W", 0.4822, 0.8119, 0.0539], ["Se", 0.1482, 0.4788, 0.9889], ["Se", 0.1472, 0.477, 0.1173], ["W", 0.4813, 0.3117, 0.0537], ["Se", 0.1475, 0.977, 0.9895], ["Se", 0.1483, 0.9791, 0.118], ["W", 0.6486, 0.6457, 0.0542], ["Se", 0.3153, 0.3117, 0.9891], ["Se", 0.3137, 0.3106, 0.1172], ["W", 0.8145, 0.9779, 0.0537], ["Se", 0.4824, 0.6454, 0.9896], ["Se", 0.4806, 0.6444, 0.1182], ["W", 0.6486, 0.1452, 0.0538], ["Se", 0.3152, 0.8115, 0.9897], ["Se", 0.3151, 0.8117, 0.1178], ["W", 0.8147, 0.4788, 0.0542], ["Se", 0.4818, 0.1452, 0.9897], ["Se", 0.4813, 0.1447, 0.1178], ["W", 0.981, 0.8117, 0.054], ["Se", 0.6486, 0.4792, 0.9899], ["Se", 0.6474, 0.4781, 0.1184], ["W", 0.9812, 0.3121, 0.0532], ["Se", 0.6485, 0.9786, 0.9894], ["Se", 0.6488, 0.979, 0.1181], ["B", 0.3182, 0.3444, 0.2794], ["Al", 0.3401, 0.6417, 0.6688], ["O", 0.2404, 0.3338, 0.8476], ["O", 0.1984, 0.946, 0.6178], ["O", 0.9635, 0.7234, 0.4788], ["O", 0.3488, 0.6782, 0.3639], ["O", 0.9314, 0.5549, 0.3498], ["B", 0.2972, 0.4059, 0.7089], ["O", 0.0238, 0.9759, 0.5323], ["O", 0.9001, 0.1518, 0.6748], ["Al", 0.5569, 0.5349, 0.6617], ["O", 0.1518, 0.7781, 0.7294], ["O", 0.8515, 0.75, 0.7702], ["B", 0.4696, 0.6632, 0.5877], ["B", 0.0092, 0.2603, 0.4486], ["O", 0.4061, 0.994, 0.6547], ["Al", 0.9729, 0.8047, 0.8182], ["B", 0.9054, 0.6025, 0.4561], ["Al", 0.9342, 0.4267, 0.3862], ["O", 0.0164, 0.33, 0.2349], ["O", 0.6199, 0.7366, 0.4018], ["B", 0.6145, 0.7998, 0.2842], ["O", 0.7354, 0.1279, 0.3791], ["O", 0.4251, 0.9779, 0.7638], ["O", 0.4607, 0.3618, 0.6713], ["B", 0.7291, 0.8104, 0.4347], ["O", 0.9381, 0.8978, 0.8621], ["Al", 0.4619, 0.7249, 0.417], ["O", 0.1296, 0.9685, 0.268], ["B", 0.1645, 0.1976, 0.8517], ["B", 0.4658, 0.8922, 0.311], ["O", 0.5644, 0.9084, 0.4237], ["B", 0.8361, 0.004, 0.2715], ["O", 0.1192, 0.0262, 0.4478], ["O", 0.6503, 0.1275, 0.4629], ["O", 0.9999, 0.6985, 0.5833], ["O", 0.9513, 0.4181, 0.547], ["O", 0.9035, 0.3111, 0.3301], ["O", 0.2693, 0.6526, 0.7305], ["O", 0.6745, 0.0908, 0.8243], ["O", 0.4926, 0.4855, 0.4832], ["O", 0.3143, 0.9826, 0.8772], ["Al", 0.063, 0.4961, 0.497], ["O", 0.0785, 0.2079, 0.5822], ["O", 0.2726, 0.412, 0.3119], ["O", 0.3639, 0.4099, 0.2337], ["O", 0.0049, 0.6801, 0.8417], ["B", 0.6655, 0.3681, 0.6096], ["B", 0.5517, 0.9919, 0.4611], ["O", 0.9818, 0.5391, 0.4468], ["B", 0.199, 0.2699, 0.5512], ["O", 0.5237, 0.676, 0.2714], ["O", 0.77, 0.5387, 0.4426], ["Al", 0.0136, 0.0524, 0.4069], ["O", 0.5032, 0.7997, 0.675], ["Al", 0.6897, 0.7799, 0.5503], ["B", 0.774, 0.1037, 0.8551], ["B", 0.7357, 0.0555, 0.5796], ["Al", 0.3684, 0.7688, 0.5246], ["Al", 0.3664, 0.6925, 0.7897], ["O", 0.2455, 0.5879, 0.234], ["B", 0.9218, 0.0052, 0.8571], ["O", 0.7598, 0.3313, 0.5998], ["O", 0.5499, 0.3818, 0.4126], ["O", 0.5809, 0.8765, 0.3208], ["O", 0.7007, 0.498, 0.6267], ["O", 0.4099, 0.8533, 0.2646], ["O", 0.9639, 0.1397, 0.4775], ["Al", 0.9438, 0.0891, 0.5414], ["B", 0.2978, 0.4179, 0.806], ["O", 0.244, 0.9927, 0.3471], ["Al", 0.2607, 0.8772, 0.7794], ["O", 0.9208, 0.0681, 0.2332], ["O", 0.4484, 0.9275, 0.4937], ["O", 0.3461, 0.4138, 0.4161], ["O", 0.1635, 0.6773, 0.3197], ["O", 0.1849, 0.6419, 0.5295], ["O", 0.0532, 0.0269, 0.3443], ["B", 0.1261, 0.0637, 0.4967], ["O", 0.4924, 0.2741, 0.2288], ["O", 0.2725, 0.7558, 0.8226], ["Al", 0.206, 0.3808, 0.3764], ["B", 0.8293, 0.1821, 0.3385], ["Al", 0.8532, 0.6568, 0.6208], ["O", 0.5383, 0.8147, 0.7763], ["Al", 0.3256, 0.4703, 0.4854], ["O", 0.5334, 0.2726, 0.604], ["O", 0.3101, 0.8411, 0.5826], ["O", 0.343, 0.6174, 0.6028], ["O", 0.8153, 0.7466, 0.5738], ["Al", 0.3613, 0.5514, 0.2584], ["O", 0.625, 0.0233, 0.604], ["O", 0.7794, 0.9321, 0.7133], ["O", 0.301, 0.1818, 0.6208], ["O", 0.825, 0.0663, 0.317], ["B", 0.7456, 0.2121, 0.4259], ["B", 0.3674, 0.022, 0.3302], ["O", 0.6697, 0.0588, 0.7115], ["O", 0.3673, 0.6448, 0.472], ["O", 0.0623, 0.2313, 0.3991], ["O", 0.2904, 0.36, 0.7587], ["O", 0.7338, 0.3308, 0.407], ["Al", 0.5424, 0.9711, 0.6617], ["O", 0.8484, 0.2231, 0.8814], ["O", 0.3556, 0.5513, 0.8146], ["Al", 0.62, 0.7908, 0.7212], ["B", 0.4314, 0.2707, 0.6332], ["O", 0.6676, 0.6637, 0.7089], ["O", 0.7448, 0.8671, 0.2675], ["O", 0.5662, 0.6348, 0.6051], ["O", 0.3294, 0.2384, 0.2955], ["Al", 0.1484, 0.6905, 0.5901], ["O", 0.1591, 0.9356, 0.8109], ["B", 0.4736, 0.429, 0.4369], ["B", 0.1849, 0.696, 0.7066], ["O", 0.4051, 0.5383, 0.6944], ["O", 0.7813, 0.9649, 0.566], ["O", 0.0285, 0.1359, 0.8466], ["B", 0.0937, 0.8372, 0.26], ["O", 0.1914, 0.345, 0.6767], ["O", 0.7373, 0.7934, 0.4848], ["B", 0.6822, 0.415, 0.422], ["B", 0.1934, 0.058, 0.6351], ["O", 0.8881, 0.7089, 0.6832], ["Al", 0.6969, 0.9533, 0.3756], ["B", 0.4213, 0.2096, 0.2714], ["B", 0.3138, 0.9365, 0.6176], ["O", 0.2172, 0.1895, 0.5151], ["B", 0.2154, 0.6173, 0.3547], ["Al", 0.2451, 0.7313, 0.2517], ["O", 0.8338, 0.1837, 0.5628], ["B", 0.0231, 0.6538, 0.3224], ["Al", 0.9613, 0.7972, 0.5357], ["Al", 0.5794, 0.9943, 0.7743], ["B", 0.8471, 0.3137, 0.5695], ["O", 0.1509, 0.7947, 0.2243], ["O", 0.4287, 0.9511, 0.3482], ["B", 0.231, 0.0182, 0.853], ["O", 0.2778, 0.4025, 0.5482], ["O", 0.2305, 0.1308, 0.8672], ["O", 0.003, 0.7434, 0.2953], ["B", 0.812, 0.712, 0.7215], ["O", 0.1303, 0.4909, 0.3742], ["O", 0.8978, 0.2884, 0.4364], ["O", 0.0854, 0.0499, 0.6584], ["O", 0.7985, 0.9965, 0.8614], ["Al", 0.0634, 0.1905, 0.6545], ["O", 0.8266, 0.9318, 0.4077], ["O", 0.1233, 0.3914, 0.4696], ["B", 0.1411, 0.0016, 0.3209], ["B", 0.7935, 0.0524, 0.6998], ["O", 0.1716, 0.652, 0.6556], ["O", 0.444, 0.1158, 0.2937], ["O", 0.5208, 0.7619, 0.5496], ["H", 0.9824, 0.3401, 0.2682], ["H", 0.4672, 0.3397, 0.2173], ["H", 0.9727, 0.1681, 0.2346], ["H", 0.0974, 0.417, 0.2287], ["H", 0.1839, 0.7009, 0.8388], ["H", 0.9352, 0.5871, 0.84], ["H", 0.3746, 0.0494, 0.9017], ["H", 0.9258, 0.2267, 0.8977]]}, "structure_after_r2scan": {"lattice_angstrom": [[11.424, 0.0, 0.0], [-5.712, 9.894, 0.0], [0.0, 0.0, 25.875]], "sites_fractional": [["W", 0.1009, 0.6057, 0.0498], ["Se", 0.766, 0.2725, 0.9858], ["Se", 0.7684, 0.2726, 0.1153], ["W", 0.2666, 0.9386, 0.0502], ["Se", 0.9332, 0.6048, 0.9857], ["Se", 0.9347, 0.6064, 0.1147], ["W", 0.1008, 0.1054, 0.0495], ["Se", 0.7673, 0.7719, 0.9851], ["Se", 0.7681, 0.7732, 0.1146], ["W", 0.2672, 0.4391, 0.0501], ["Se", 0.9337, 0.1057, 0.9851], ["Se", 0.9339, 0.106, 0.1135], ["W", 0.4346, 0.7728, 0.05], ["Se", 0.1009, 0.4392, 0.985], ["Se", 0.1001, 0.4387, 0.1141], ["W", 0.434, 0.2732, 0.0508], ["Se", 0.1009, 0.9386, 0.9851], ["Se", 0.1003, 0.9395, 0.1147], ["W", 0.6013, 0.6062, 0.0502], ["Se", 0.2683, 0.2734, 0.9859], ["Se", 0.2655, 0.2713, 0.1147], ["W", 0.767, 0.9386, 0.0496], ["Se", 0.4344, 0.6059, 0.9855], ["Se", 0.4342, 0.6059, 0.1146], ["W", 0.6016, 0.1059, 0.0507], ["Se", 0.2677, 0.7727, 0.9853], ["Se", 0.268, 0.7721, 0.1143], ["W", 0.7671, 0.4387, 0.0506], ["Se", 0.435, 0.1069, 0.9868], ["Se", 0.4335, 0.1051, 0.115], ["W", 0.9342, 0.7727, 0.0499], ["Se", 0.6007, 0.439, 0.9859], ["Se", 0.6011, 0.4401, 0.115], ["W", 0.9335, 0.2729, 0.0495], ["Se", 0.6006, 0.9397, 0.9853], ["Se", 0.6015, 0.9387, 0.1149], ["B", 0.34, 0.3527, 0.2774], ["Al", 0.3536, 0.6622, 0.6704], ["O", 0.2601, 0.3614, 0.8552], ["O", 0.2355, 0.9939, 0.6096], ["O", 0.9901, 0.7246, 0.4846], ["O", 0.3609, 0.6815, 0.3647], ["O", 0.9504, 0.5676, 0.3574], ["B", 0.2637, 0.4087, 0.7148], ["O", 0.0405, 0.9816, 0.5318], ["O", 0.8938, 0.1436, 0.6715], ["Al", 0.5428, 0.5472, 0.6827], ["O", 0.1537, 0.7936, 0.7243], ["O", 0.8682, 0.7598, 0.7704], ["B", 0.5029, 0.6626, 0.5922], ["B", 0.0246, 0.2622, 0.4474], ["O", 0.4229, 0.998, 0.6501], ["Al", 0.976, 0.8336, 0.8217], ["B", 0.9247, 0.6037, 0.4618], ["Al", 0.9516, 0.4329, 0.3895], ["O", 0.0194, 0.3403, 0.2358], ["O", 0.627, 0.734, 0.3985], ["B", 0.6276, 0.8095, 0.2799], ["O", 0.7426, 0.1358, 0.3792], ["O", 0.4193, 0.9954, 0.7596], ["O", 0.5206, 0.3894, 0.6841], ["B", 0.7463, 0.8127, 0.4245], ["O", 0.9347, 0.9345, 0.8571], ["Al", 0.4728, 0.7258, 0.4177], ["O", 0.1474, 0.9727, 0.269], ["B", 0.1741, 0.2252, 0.8584], ["B", 0.4709, 0.8915, 0.3095], ["O", 0.5759, 0.9097, 0.4232], ["B", 0.8495, 0.0191, 0.2695], ["O", 0.1364, 0.0363, 0.4472], ["O", 0.6707, 0.1248, 0.4663], ["O", 0.0171, 0.7193, 0.5914], ["O", 0.9446, 0.4009, 0.5483], ["O", 0.9124, 0.3228, 0.3319], ["O", 0.2803, 0.6772, 0.7327], ["O", 0.6705, 0.1333, 0.8223], ["O", 0.5019, 0.4862, 0.4852], ["O", 0.3298, 0.0106, 0.8683], ["Al", 0.0704, 0.4876, 0.5031], ["O", 0.0879, 0.2133, 0.5814], ["O", 0.2921, 0.419, 0.3097], ["O", 0.3843, 0.4148, 0.2312], ["O", 0.0157, 0.7234, 0.8536], ["B", 0.6729, 0.3472, 0.6029], ["B", 0.5767, 0.9871, 0.4664], ["O", 0.9968, 0.5361, 0.452], ["B", 0.2101, 0.2788, 0.5522], ["O", 0.5389, 0.6864, 0.2654], ["O", 0.7879, 0.5425, 0.4496], ["Al", 0.027, 0.0591, 0.4061], ["O", 0.516, 0.8087, 0.6848], ["Al", 0.7191, 0.7802, 0.5345], ["B", 0.7826, 0.1526, 0.8471], ["B", 0.7448, 0.0331, 0.5766], ["Al", 0.3862, 0.7529, 0.533], ["Al", 0.3636, 0.7168, 0.7952], ["O", 0.2549, 0.5878, 0.2317], ["B", 0.9261, 0.0466, 0.8548], ["O", 0.7236, 0.2665, 0.5864], ["O", 0.5685, 0.3906, 0.4153], ["O", 0.5885, 0.8791, 0.3181], ["O", 0.7507, 0.4783, 0.6123], ["O", 0.4125, 0.8532, 0.2638], ["O", 0.9763, 0.1358, 0.4735], ["Al", 0.9577, 0.0915, 0.5386], ["B", 0.2942, 0.4394, 0.812], ["O", 0.2623, 0.0064, 0.3484], ["Al", 0.2553, 0.8951, 0.776], ["O", 0.9438, 0.0853, 0.2347], ["O", 0.4927, 0.9168, 0.5048], ["O", 0.3608, 0.4182, 0.4163], ["O", 0.174, 0.6762, 0.3196], ["O", 0.193, 0.6298, 0.5371], ["O", 0.0697, 0.0368, 0.3437], ["B", 0.1424, 0.0716, 0.4963], ["O", 0.523, 0.2839, 0.2311], ["O", 0.2585, 0.7732, 0.8213], ["Al", 0.2251, 0.3861, 0.3736], ["B", 0.8362, 0.1933, 0.3382], ["Al", 0.8475, 0.6473, 0.6192], ["O", 0.5362, 0.8445, 0.786], ["Al", 0.3356, 0.4709, 0.4864], ["O", 0.5346, 0.2751, 0.6093], ["O", 0.3123, 0.8533, 0.5777], ["O", 0.3855, 0.6647, 0.6025], ["O", 0.8203, 0.7352, 0.5681], ["Al", 0.3788, 0.5577, 0.2512], ["O", 0.6387, 0.9886, 0.6053], ["O", 0.7891, 0.9514, 0.7279], ["O", 0.3227, 0.2168, 0.6456], ["O", 0.8272, 0.0792, 0.3139], ["B", 0.7589, 0.2139, 0.4282], ["B", 0.3831, 0.0289, 0.331], ["O", 0.6733, 0.0694, 0.7124], ["O", 0.3762, 0.6449, 0.4733], ["O", 0.0807, 0.2396, 0.398], ["O", 0.2579, 0.3706, 0.765], ["O", 0.7476, 0.3348, 0.4128], ["Al", 0.5554, 0.9739, 0.6618], ["O", 0.8685, 0.2765, 0.868], ["O", 0.3581, 0.5743, 0.816], ["Al", 0.6271, 0.816, 0.7366], ["B", 0.4619, 0.2941, 0.6466], ["O", 0.6515, 0.6738, 0.7288], ["O", 0.759, 0.8821, 0.2648], ["O", 0.5704, 0.6211, 0.6219], ["O", 0.3523, 0.248, 0.2949], ["Al", 0.1594, 0.7026, 0.591], ["O", 0.1596, 0.9594, 0.808], ["B", 0.4875, 0.4337, 0.4383], ["B", 0.1964, 0.7141, 0.7061], ["O", 0.3798, 0.5304, 0.697], ["O", 0.7946, 0.9528, 0.5561], ["O", 0.0396, 0.1772, 0.8552], ["B", 0.1032, 0.8389, 0.2624], ["O", 0.1646, 0.3438, 0.6811], ["O", 0.7755, 0.7961, 0.4724], ["B", 0.699, 0.4211, 0.4272], ["B", 0.2184, 0.0866, 0.6383], ["O", 0.8365, 0.6908, 0.6812], ["Al", 0.703, 0.963, 0.3717], ["B", 0.446, 0.2193, 0.2724], ["B", 0.3326, 0.9569, 0.6119], ["O", 0.2304, 0.1994, 0.5159], ["B", 0.2279, 0.6189, 0.3547], ["Al", 0.2503, 0.7291, 0.2487], ["O", 0.8436, 0.1642, 0.5614], ["B", 0.0382, 0.6614, 0.3267], ["Al", 0.9827, 0.8045, 0.5391], ["Al", 0.5745, 0.0219, 0.7757], ["B", 0.8398, 0.2869, 0.5654], ["O", 0.1481, 0.7869, 0.2257], ["O", 0.4363, 0.9497, 0.348], ["B", 0.2376, 0.0413, 0.8498], ["O", 0.2906, 0.412, 0.5513], ["O", 0.2307, 0.1469, 0.8682], ["O", 0.0178, 0.7523, 0.3011], ["B", 0.7985, 0.713, 0.7272], ["O", 0.145, 0.4926, 0.3752], ["O", 0.9124, 0.2883, 0.4362], ["O", 0.0949, 0.0571, 0.6555], ["O", 0.8054, 0.0436, 0.8503], ["Al", 0.0591, 0.1888, 0.6536], ["O", 0.8353, 0.9373, 0.3984], ["O", 0.1336, 0.3879, 0.4731], ["B", 0.1584, 0.0106, 0.3211], ["B", 0.7963, 0.06, 0.7041], ["O", 0.1915, 0.6663, 0.6553], ["O", 0.4648, 0.1234, 0.2958], ["O", 0.5504, 0.7249, 0.5452], ["H", 0.9872, 0.354, 0.2688], ["H", 0.4999, 0.3486, 0.217], ["H", 0.9886, 0.1859, 0.2355], ["H", 0.1028, 0.4244, 0.2287], ["H", 0.1756, 0.7335, 0.8428], ["H", 0.9473, 0.6351, 0.8645], ["H", 0.3897, 0.0729, 0.8943], ["H", 0.9501, 0.28, 0.8801]]}, "definitions": "The barrier for holes is the channel's valence edge less the insulator's, and that for electrons is the insulator's conduction edge less the channel's. By our own rule, the glass's valence edge passes over one filled level for every 20 anions, which in oxides usually puts it 0.2 to 0.7 eV under the highest, and with nitrogen can put it further. Its conduction edge passes over up to as many empty levels that are spread over fewer than ten atoms.", "run_times": ["r²SCAN and HSE06 on the channel in our DFT code, 2 runs (3 to 12 atoms): 24 to 45 s each on 16 vCPUs (AMD EPYC, Intel Xeon).", "melt, quench and vibrations of the glass with PET-MAD, 6 runs (125 atoms): 2,730 to 4,845 s each on 4 vCPUs (AMD EPYC).", "r²SCAN relaxation of the glass in our DFT code, 6 runs (125 atoms): 120 to 436 s each on 16 vCPUs (AMD EPYC, Intel Xeon).", "levels of the glass in our DFT code, once with HSE06 and twice with dielectric-dependent PBE0, 6 runs (125 atoms): 251 to 324 s each on 16 vCPUs (AMD EPYC, Intel Xeon).", "melt and quench of the film with PET-MAD, 16 runs (162 atoms): 988 to 3,281 s each on 4 vCPUs (AMD EPYC, Intel Xeon).", "relaxation of the sheet on the film with PET-MAD and D3, 16 runs (198 atoms): 589 to 755 s each on 4 vCPUs (AMD EPYC).", "r²SCAN+rVV10 relaxation of the stack in our DFT code, 16 runs (198 atoms): 75 to 157 s each on 16 vCPUs (AMD EPYC, Intel Xeon)."]}